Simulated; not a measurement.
{"formula": "Ba2Mn(HPO4)2(H2PO4)2", "space_group": "P2_1/c", "property": "magnetic ground state among collinear orders", "method": {"name": "r²SCAN+U (U = 1.7 eV on Mn)", "program": "dft", "known_error": "On oxides and halides with a U in our tests, it told rightly whether a magnet has a net moment or is an antiferromagnet in 158 of 184, missed measured ordered moments by 0.3 μB on average, and gave an order to 10 of 11 that really have none. Its competing phases and elements may have used any of our builds. Put on one zero, their energies agreed within 0.13 meV per atom in nine of ten, but about one magnetic run in fifty ended in another state."}, "notes": ["The moments are spins alone, and a site's is that within a sphere whose radius is about 0.4 of its atom's shortest bond.", "In our tests on oxides of divalent Mn or Ni, the gap in r²SCAN with a U was mostly too narrow, by up to 1.8 eV."], "caution": "Some of these results are doubtful; see the notes after them.", "values": {"magnetic_order": "ferromagnetic", "kind_of_order_is_decided_in_this_method": false, "net_moment_μB_per_formula_unit": 5.0, "magnetisation_T": 0.18, "site_moments_μB": {"Mn": 4.29}, "list_of_orders": [{"order": "spins opposed in all of the Mn–Mn pairs at 5.42 Å and half at 7.92 Å", "energy_meV_per_magnetic_atom": -0.4}, {"order": "spins opposed in all of the Mn–Mn pairs at 5.42 Å and none at 7.92 Å", "energy_meV_per_magnetic_atom": -0.4}, {"order": "spins opposed in all of the Mn–Mn pairs at 5.42 Å and all at 7.92 Å", "energy_meV_per_magnetic_atom": -0.4}, {"order": "spins opposed in none of the Mn–Mn pairs at 5.42 Å and half at 7.92 Å", "energy_meV_per_magnetic_atom": 0.0}, {"order": "parallel spins", "energy_meV_per_magnetic_atom": 0}]}, "structure": {"cell": {"a": 5.417, "b": 10.125, "c": 12.181, "beta": 99.88}, "sites": [["Ba", "4e", 0.133, 0.1498, 0.3226], ["Mn", "2a", 0, 0, 0], ["H", "4e", 0.2997, 0.5385, 0.0702], ["H", "4e", 0.3828, 0.6778, 0.7547], ["H", "4e", 0.4244, 0.1791, 0.0584], ["P", "4e", 0.2389, 0.7, 0.9477], ["P", "4e", 0.4194, 0.0116, 0.8069], ["O", "4e", 0.0784, 0.7168, 0.5106], ["O", "4e", 0.1603, 0.6953, 0.8225], ["O", "4e", 0.1824, 0.0106, 0.8573], ["O", "4e", 0.2386, 0.5514, 0.9872], ["O", "4e", 0.3504, 0.0501, 0.1195], ["O", "4e", 0.3801, 0.5584, 0.1937], ["O", "4e", 0.4746, 0.1627, 0.7868], ["O", "4e", 0.4745, 0.2382, 0.5212]], "relaxed_in": "r²SCAN+U (U = 1.7 eV on Mn)", "starting_structure": "a measured one from the Crystallography Open Database"}, "ground_state": {"method": "r²SCAN+U", "program": "dft", "energy_above_hull_meV_per_atom": 0}, "notes_on_the_results": {"notes": ["By their coarse meshes of k-points, the list's energies can be several meV off.", "The lowest orders that were compared lie within 1 meV per magnetic atom of each other, so in this method the crystal would order only below about 10 K, if at all, unless other pairs of spins couple more strongly.", "The magnetic order is undecided, since the lowest states are too close to rank with confidence. One of them has opposed spins and no net moment, and the values are for another.", "No state is clearly lower than this one, of those found from six collinear starts. The list's distances and energies, per Mn, are from rougher runs with fewer k-points, on the structure relaxed from parallel spins. With the full k-points, and relaxed only where that promised a gain, the best other state lies 0.4 meV per Mn lower. That is so slight that parallel spins are shown by convention. The gap depends on the order: in r²SCAN+U and on the same k-points, another state, with opposed spins and no net moment, has a gap that is 0.12 eV wider. The list leaves out further states, from 0.0 up."]}}